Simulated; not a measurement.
{"material": "amorphous SiO₂/largely crystalline HfO₂ with an oxide layer of 50% Mo and 50% Y", "family": "dipole layers between amorphous silica and largely crystalline hafnia", "design": {"dopant": "Y", "codopant": "Mo", "share": 50}, "added_cations_1e14_per_cm2": {"Mo": 3.63, "Y": 3.63}, "method": "Learned potentials made this structure. NEP89 quenched the two films, and PET-MAD relaxed them, and then, with every mass set to 25 u, melted the middle of the stack at 5000 K, held it at 3200 K for 4.5 ps, cooled it to 1400 K in 9 ps and then to 100 K, and relaxed it. r²SCAN at 500 eV (PAW, Γ point, dipole correction) then relaxed it for up to 12 steps, towards 0.12 eV/Å. Atoms tagged 0 stayed where the potentials put them, and those tagged 2 moved as one body. The undoped stacks' and crystalline oxides' values were calculated beforehand in the DFT code, with the same PAW files. A threshold shift is the vacuum step of a blank, which is the same stack with a layer of HfO₂, less this stack's.", "check_against_measurements": "This method missed its check: for six elements, differences between mean shifts were 0.32 V off, where 0.25 was allowed and predicting no change gives 0.44. That supports a large change's direction, and not its size. The other quantities are unchecked. No measured shift was compared for Mo. Measured with Y alone, in other stacks: −0.14 V for 0.1 nm of its oxide, and −0.22 V for 0.7 nm (Zheng et al., IEEE Transactions on Electron Devices, 2022).", "limits": "There is no silicon channel, gate metal or fixed charge, and the layer was put at the interface by hand. The potentials have no explicit long-range electrostatics. PET-MAD's energies favour large dipoles more than r²SCAN's do, so it probably exaggerates differences between layers. The slab's free faces can set its gap. The melt's height is fixed by an assumed volume for each oxide, which the added thickness mostly repeats.", "note": "This is one small glass. Its step scatters from glass to glass by 0.6 to 1.2 V, depending on the layer, so only the mean of many is a prediction. A state's shares are as the DFT code divides it among the atoms, and another division would give other shares.", "zero_of_the_shifts": "The blank only adds HfO₂ to HfO₂, which should shift nothing, yet its vacuum step lies 0.26 ± 0.05 V from that of the stack with no layer, for an unknown cause. So the zero of these shifts is unsure by about that much, and those from the blank were mostly more negative than the measured ones. This layer's mean shift is negative from the blank and positive from the stack with no layer, so the calculation doesn't show which way it moves a threshold.", "threshold_shift_of_all_cells_V": {"mean": -0.226, "standard_error": 0.074, "cells": 128, "mean_from_the_stack_with_no_layer": 0.039}, "r2SCAN": {"vacuum_step_hafnia_less_silica_eV": -1.825, "slab_gap_eV": 1.493, "highest_filled_state_shares": {"O": 0.93, "Si": 0.0, "Hf": 0.04, "Y": 0.01, "Mo": 0.01}, "lowest_empty_state_shares": {"O": 0.39, "Si": 0.0, "Hf": 0.02, "Y": 0.02, "Mo": 0.57}, "threshold_shift_V": 0.53, "largest_force_left_eV_per_angstrom": 0.116, "dopants": {"Mo": {"effective_coordination_number": 3.87, "oxygen_bond_angstrom": 1.783, "share_of_its_oxygens_on_Si": 0.12, "share_of_its_oxygens_on_Hf": 0.38}, "Y": {"effective_coordination_number": 6.01, "oxygen_bond_angstrom": 2.275, "share_of_its_oxygens_on_Si": 0.21, "share_of_its_oxygens_on_Hf": 0.53}}, "Si_O_Si_bridges": 45, "oxygens_on_one_Si": 6, "O_O_bonds": 0}, "structure_from_the_learned_potentials": {"cell_angstrom": [10.5, 10.5, 30.0], "elements": "O O Si O O O O Si O O O Si O O O Si O Si Si O O O O O O O Si O Si Si O O O Si O O Si O Si O Si O O O O Si O O Si O Si O O O O Si O O Si O O Si Si O O Si Si O Si Si O O O O Hf O O O O O O O O O Hf Hf O Hf Hf O O Hf O Hf O O O Hf O Hf Hf O O O O O O Hf Hf O O O Hf Hf O O Hf O Hf O O Hf O O O Hf O O O O Hf Hf O Hf O O O Hf O O O O Hf Hf O Y O O O Mo Mo O O O O Y O Y O O Mo O O Mo Y O O O O O", "tags": "10001001100001100100101100100110101011111001100111110011100001001111001122121112221222121112211211212121222122111212121122221221111222112111212111111111111111111111111111", "positions_angstrom": [[6.396, 9.07, 9.929], [10.329, 9.98, 5.482], [3.38, 1.358, 6.186], [6.757, 5.049, 8.379], [0.633, 9.346, 10.042], [6.169, 8.656, 5.682], [4.841, 9.188, 7.865], [3.443, 8.642, 11.931], [5.271, 5.895, 10.279], [3.032, 5.545, 5.257], [8.821, 7.913, 5.558], [7.364, 7.682, 6.226], [7.902, 3.769, 6.41], [0.191, 6.904, 10.975], [3.052, 2.244, 10.399], [0.332, 0.782, 6.301], [10.494, 8.426, 7.591], [4.13, 2.096, 9.194], [10.331, 9.633, 8.68], [9.469, 2.91, 8.407], [9.139, 4.813, 10.351], [4.723, 3.605, 9.007], [3.294, 4.72, 11.502], [5.152, 0.86, 9.538], [10.488, 4.592, 6.702], [1.016, 7.548, 5.292], [10.109, 3.685, 9.707], [3.54, 8.05, 5.92], [9.413, 3.357, 6.846], [4.521, 5.753, 11.713], [9.771, 3.146, 13.328], [0.295, 0.471, 7.904], [0.004, 2.621, 10.835], [10.304, 8.426, 5.96], [1.672, 8.426, 18.408], [1.853, 0.997, 5.865], [0.408, 8.475, 11.411], [8.21, 7.263, 10.244], [3.19, 3.116, 11.774], [7.133, 2.95, 13.367], [0.37, 2.348, 12.407], [9.912, 2.078, 5.978], [6.963, 6.157, 5.922], [6.549, 3.661, 10.839], [0.899, 4.534, 9.166], [3.625, 4.202, 6.024], [1.872, 6.428, 7.423], [1.859, 8.616, 12.143], [7.725, 8.448, 9.283], [3.913, 9.292, 10.539], [5.886, 4.54, 9.626], [0.37, 0.818, 12.788], [3.558, 1.579, 7.792], [3.666, 2.724, 5.334], [4.63, 2.683, 12.451], [5.038, 9.741, 9.413], [1.528, 9.429, 15.129], [4.324, 0.111, 5.718], [2.386, 6.914, 5.939], [5.187, 4.408, 6.391], [7.48, 7.823, 7.825], [9.2, 6.27, 11.036], [4.714, 9.126, 6.263], [2.556, 3.998, 7.247], [9.734, 8.812, 12.445], [8.49, 2.756, 14.252], [6.022, 3.556, 12.399], [1.885, 2.91, 12.676], [6.7, 4.818, 6.768], [1.29, 4.928, 7.659], [8.685, 6.138, 12.582], [8.768, 9.676, 9.112], [6.39, 5.678, 24.678], [1.14, 8.432, 22.918], [5.558, 10.253, 17.699], [1.131, 5.704, 22.726], [3.117, 3.377, 17.246], [7.214, 6.137, 15.026], [7.465, 0.245, 18.35], [4.644, 8.434, 22.906], [4.642, 0.458, 22.721], [6.39, 0.428, 24.674], [3.9, 9.368, 13.408], [2.887, 5.679, 24.672], [9.892, 9.552, 23.215], [8.138, 1.715, 24.311], [2.866, 9.308, 21.144], [8.139, 6.964, 24.308], [1.074, 8.76, 20.341], [0.72, 2.052, 17.031], [9.874, 9.662, 21.122], [4.64, 1.716, 24.305], [4.638, 3.182, 22.916], [7.998, 3.407, 20.196], [6.55, 9.065, 16.522], [9.89, 8.116, 24.743], [3.301, 6.999, 20.168], [8.081, 0.082, 20.381], [6.388, 8.119, 24.73], [4.72, 5.3, 20.479], [4.639, 6.968, 24.3], [4.715, 3.24, 19.559], [6.387, 2.869, 24.739], [8.225, 8.567, 19.399], [1.136, 3.179, 22.915], [9.887, 5.674, 24.678], [8.146, 8.428, 22.918], [1.07, 5.195, 20.452], [9.885, 4.298, 23.208], [9.886, 2.867, 24.736], [6.378, 4.318, 21.169], [5.658, 4.34, 16.478], [8.147, 6.966, 20.583], [2.886, 4.3, 23.208], [10.471, 6.992, 20.503], [2.893, 8.118, 24.729], [4.696, 8.64, 20.423], [9.893, 0.426, 24.687], [0.947, 1.794, 20.732], [6.017, 7.003, 20.627], [2.887, 2.868, 24.735], [2.893, 9.551, 23.204], [8.145, 0.453, 22.73], [4.641, 5.704, 22.722], [8.835, 6.937, 17.266], [1.138, 1.715, 24.307], [2.894, 0.427, 24.672], [3.729, 10.205, 16.347], [1.234, 3.299, 19.495], [6.824, 1.74, 20.751], [4.751, 1.63, 20.857], [6.39, 4.3, 23.21], [8.136, 3.175, 22.915], [1.136, 6.966, 24.307], [2.841, 1.843, 21.182], [8.062, 5.435, 19.485], [8.137, 5.703, 22.726], [3.172, 6.942, 18.139], [2.894, 4.624, 21.15], [4.548, 5.477, 18.452], [1.135, 0.457, 22.726], [4.67, 0.155, 19.552], [6.396, 9.551, 23.204], [8.373, 8.762, 17.249], [6.597, 8.11, 13.181], [7.807, 5.111, 17.086], [1.143, 0.233, 19.527], [9.321, 1.729, 20.019], [9.785, 4.077, 17.825], [1.002, 3.879, 17.429], [7.871, 7.244, 13.876], [9.833, 10.164, 16.868], [5.567, 5.089, 12.775], [8.608, 1.232, 14.848], [9.906, 4.184, 21.11], [1.386, 10.456, 17.423], [8.773, 8.373, 15.002], [8.827, 1.852, 17.158], [7.36, 3.17, 18.329], [1.659, 5.539, 18.459], [3.24, 9.052, 15.089], [6.405, 9.574, 21.15], [4.01, 7.174, 12.192], [4.821, 3.378, 17.648], [9.932, 10.099, 14.201], [1.157, 4.675, 15.951], [8.446, 3.553, 15.65], [5.266, 1.693, 17.15], [3.41, 7.502, 15.878], [4.625, 8.448, 18.401]]}, "structure_after_r2SCAN": {"cell_angstrom": [10.5, 10.5, 30.0], "elements": "O O Si O O O O Si O O O Si O O O Si O Si Si O O O O O O O Si O Si Si O O O Si O O Si O Si O Si O O O O Si O O Si O Si O O O O Si O O Si O O Si Si O O Si Si O Si Si O O O O Hf O O O O O O O O O Hf Hf O Hf Hf O O Hf O Hf O O O Hf O Hf Hf O O O O O O Hf Hf O O O Hf Hf O O Hf O Hf O O Hf O O O Hf O O O O Hf Hf O Hf O O O Hf O O O O Hf Hf O Y O O O Mo Mo O O O O Y O Y O O Mo O O Mo Y O O O O O", "tags": "10001001100001100100101100100110101011111001100111110011100001001111001122121112221222121112211211212121222122111212121122221221111222112111212111111111111111111111111111", "positions_angstrom": [[6.399, 9.069, 9.928], [10.329, 9.98, 5.482], [3.38, 1.358, 6.186], [6.757, 5.049, 8.379], [0.647, 9.356, 10.032], [6.169, 8.656, 5.682], [4.841, 9.188, 7.865], [3.45, 8.685, 11.847], [5.26, 5.935, 10.232], [3.032, 5.545, 5.257], [8.821, 7.913, 5.558], [7.364, 7.682, 6.226], [7.902, 3.769, 6.41], [0.214, 6.908, 10.929], [3.098, 2.246, 10.416], [0.332, 0.782, 6.301], [10.494, 8.426, 7.591], [4.149, 2.092, 9.187], [10.331, 9.633, 8.68], [9.469, 2.91, 8.407], [9.165, 4.784, 10.348], [4.723, 3.605, 9.007], [3.324, 4.762, 11.473], [5.194, 0.874, 9.515], [10.488, 4.592, 6.702], [1.016, 7.548, 5.292], [10.139, 3.676, 9.684], [3.54, 8.05, 5.92], [9.413, 3.357, 6.846], [4.537, 5.812, 11.678], [9.833, 3.177, 13.176], [0.295, 0.471, 7.904], [0.106, 2.594, 10.757], [10.304, 8.426, 5.96], [1.85, 8.627, 18.161], [1.853, 0.997, 5.865], [0.427, 8.469, 11.382], [8.227, 7.245, 10.212], [3.243, 3.162, 11.759], [7.181, 3.047, 13.324], [0.466, 2.37, 12.326], [9.912, 2.078, 5.978], [6.963, 6.157, 5.922], [6.558, 3.715, 10.821], [0.913, 4.55, 9.165], [3.625, 4.202, 6.024], [1.872, 6.428, 7.423], [1.877, 8.604, 12.118], [7.727, 8.446, 9.279], [3.881, 9.313, 10.444], [5.871, 4.565, 9.609], [0.52, 0.838, 12.695], [3.558, 1.579, 7.792], [3.666, 2.724, 5.334], [4.67, 2.748, 12.461], [5.06, 9.756, 9.385], [1.603, 9.5, 15.009], [4.324, 0.111, 5.718], [2.386, 6.914, 5.939], [5.187, 4.408, 6.391], [7.48, 7.823, 7.825], [9.231, 6.257, 10.989], [4.714, 9.126, 6.263], [2.556, 3.998, 7.247], [9.75, 8.816, 12.417], [8.572, 2.865, 14.141], [6.049, 3.634, 12.381], [1.942, 2.977, 12.669], [6.7, 4.818, 6.768], [1.29, 4.928, 7.659], [8.737, 6.154, 12.538], [8.772, 9.674, 9.122], [6.534, 5.86, 24.402], [1.284, 8.614, 22.641], [5.674, 10.458, 17.447], [1.275, 5.886, 22.45], [3.238, 3.642, 16.9], [7.293, 6.378, 14.89], [7.574, 0.433, 18.111], [4.787, 8.616, 22.63], [4.786, 0.641, 22.445], [6.534, 0.61, 24.397], [3.949, 9.526, 13.232], [3.031, 5.862, 24.396], [10.036, 9.734, 22.939], [8.282, 1.897, 24.034], [3.003, 9.481, 20.873], [8.282, 7.146, 24.032], [1.216, 8.956, 20.07], [0.862, 2.263, 16.768], [10.012, 9.855, 20.856], [4.784, 1.899, 24.028], [4.782, 3.365, 22.639], [8.148, 3.596, 19.957], [6.647, 9.225, 16.32], [10.033, 8.299, 24.466], [3.472, 7.172, 19.897], [8.217, 0.27, 20.124], [6.531, 8.301, 24.454], [4.865, 5.491, 20.189], [4.783, 7.151, 24.023], [4.837, 3.43, 19.255], [6.531, 3.051, 24.463], [8.36, 8.765, 19.172], [1.279, 3.362, 22.639], [10.03, 5.857, 24.402], [8.289, 8.611, 22.641], [1.222, 5.375, 20.156], [10.029, 4.481, 22.932], [10.03, 3.049, 24.459], [6.499, 4.488, 20.897], [5.83, 4.507, 16.191], [8.284, 7.162, 20.346], [3.03, 4.482, 22.932], [10.63, 7.174, 20.23], [3.037, 8.3, 24.453], [4.838, 8.825, 20.169], [10.037, 0.608, 24.411], [1.092, 2.002, 20.464], [6.158, 7.187, 20.37], [3.031, 3.05, 24.459], [3.036, 9.733, 22.928], [8.289, 0.635, 22.454], [4.784, 5.886, 22.446], [8.979, 7.13, 17.1], [1.282, 1.897, 24.031], [3.038, 0.609, 24.396], [3.828, 10.386, 16.126], [1.399, 3.478, 19.217], [6.971, 1.932, 20.526], [4.894, 1.854, 20.579], [6.533, 4.482, 22.933], [8.28, 3.358, 22.639], [1.28, 7.148, 24.03], [2.98, 2.025, 20.929], [8.203, 5.626, 19.27], [8.281, 5.885, 22.45], [3.336, 7.144, 17.864], [3.037, 4.814, 20.872], [4.731, 5.68, 18.155], [1.279, 0.639, 22.45], [4.818, 0.35, 19.315], [6.54, 9.734, 22.928], [8.49, 8.943, 17.031], [6.717, 8.252, 12.969], [7.949, 5.311, 16.881], [1.278, 0.427, 19.281], [9.453, 1.91, 19.672], [9.948, 4.326, 17.65], [1.127, 4.099, 17.136], [7.987, 7.424, 13.709], [9.98, 10.34, 16.689], [5.589, 5.166, 12.742], [8.685, 1.355, 14.758], [10.073, 4.333, 20.842], [1.539, 10.674, 17.188], [8.837, 8.556, 14.887], [8.989, 2.033, 17.018], [7.509, 3.363, 18.112], [1.836, 5.725, 18.173], [3.322, 9.192, 14.915], [6.553, 9.755, 20.883], [4.048, 7.24, 12.162], [4.928, 3.596, 17.343], [10.012, 10.219, 14.12], [1.199, 4.884, 15.649], [8.61, 3.72, 15.498], [5.362, 1.899, 16.894], [3.567, 7.636, 15.678], [4.76, 8.645, 18.158]]}, "run_times": ["melt and quench of 2 cells with the learned potential PET-MAD, 64 runs (170 atoms): 2,051 to 5,493 s each on 4 vCPUs (AMD EPYC, Intel Xeon).", "r²SCAN relaxation, 128 runs (170 atoms): 131 to 1,350 s each on 16 vCPUs (AMD EPYC, Intel Xeon).", "HSE06 single point, 4 runs (170 atoms): 487 to 845 s each on 16 vCPUs (AMD EPYC, Intel Xeon)."]}